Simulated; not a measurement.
{"formula": "ZrS", "space_group": "I4_1md", "property": "surface energy and band edges", "of": {"face": "(1 0 3)", "terminations": ["Zr, with ZrS at 0.65 Å beneath it as cut", "S, with ZrS at 0.65 Å beneath it as cut"]}, "method": {"name": "r²SCAN on a slab, with HSE06 for the band edges that are marked so", "program": "dft", "known_error": "In our tests on ten faces, ionisation energies were on average 0.4 eV off in HSE06 and 0.8 in r²SCAN, and up to 1.1 and 1.7 too low (MgO), and seven faces' affinities 0.3 and 0.4 eV off on average, and up to 0.9 and 1.2; the surface energy is untested."}, "notes": ["The band edges given are the crystal's own.", "The surface stress is rough: in our test on one face of a metal, it went from 0.8 to 1.9 N/m with the mesh and the thickness.", "The cut breaks 18.3 Zr–S (2.64 to 2.65 Å) and 7.3 Zr–Zr (3.44 Å) bonds per nm², besides 11.0 Zr–Zr (3.47 Å) contacts, for the two new faces together.", "The slab's two sides differ, so its energy and stress are their means, and any pair of numbers is in the order of the terminations.", "The slab is bare and stoichiometric. A learned potential (PET-OMat) chose its cut and starting positions, from which r²SCAN relaxed it, with its middle held. A reconstruction may have been missed."], "caution": "Some of these results are doubtful; see the notes after them.", "values": {"mean_surface_energy_J_per_m2": 1.62, "ionisation_energy_eV": [3.74, 3.82], "electron_affinity_eV": [3.57, 3.65], "ionisation_energy_hse06_eV": [3.81, 3.84], "electron_affinity_hse06_eV": [3.47, 3.5], "work_function_eV": [3.84, 3.93], "mean_tensile_surface_stress_averaged_over_directions_N_per_m": 1.8, "outer_atoms_move_out_from_slab_middle_A": [{"Zr": -0.14}, {"S": -0.03}]}, "structure": {"cell": {"a": 3.445, "c": 12.059}, "sites": [["Zr", "4a", 0, 0, 0], ["S", "4a", 0, 0, 0.4165]], "relaxed_in": "r²SCAN", "starting_structure": "a calculated one from the Alexandria database", "slab": {"atoms": 32, "thickness_A": 20.9, "surface_cell": {"a": 3.44, "b": 8.13, "gamma": 102.2}}}, "ground_state": {"method": "r²SCAN", "program": "dft", "energy_above_hull_meV_per_atom": 16, "magnetic_order": "none"}, "notes_on_the_results": {"notes": ["The slab has no gap, because its faces have states of their own or charge passes between them. Moments or a larger reconstruction could open a gap and lower the energy.", "In the slab's middle the Fermi level lies 0.1 eV under the crystal's gap. In a thick crystal, charge would pass between the face and the inside and bend the bands, so the ionisation energy and the affinity may be too low by about as much.", "HSE06 was run on a mesh that is coarse for a slab with no gap, so its band edges are less sure.", "The remaining notes are on the crystal's structure and ground state.", "The crystal lies 16 meV per atom above another structure of this formula, one built by analogy with a form of HfS, in space group P-6m2.", "In r²SCAN, a gap as narrow as this crystal's is often half the real one, or less."]}, "run_times": {"this_property": ["The learned potential PET-OMat, first guess at the structure, which DFT may not use (4 atoms): 8 s on 4 vCPUs (AMD EPYC).", "The learned potential PET-OMat, screening and relaxations of candidate slabs, 3 runs (at most 128 atoms): from 24 s (1 face) to 84 s (12 faces) on 16 vCPUs (Intel Xeon), summing to 2.4 min.", "r²SCAN single point, 10 runs: from 11 s (12 atoms, 36 k-points, cell with vacuum) to 2.2 min (8 atoms, 1,600 k-points) on 4 vCPUs, summing to 8.7 min.", "r²SCAN single point, 18 runs (cell with vacuum): from 8 s (20 atoms, 24 k-points) to 90 s (56 atoms, 80 k-points) on 16 vCPUs (AMD EPYC), summing to 12 min.", "r²SCAN relaxation in a fixed cell, 12 runs (cell with vacuum): from 6 s (12 atoms, 49 k-points, 5 steps) to 84 s (56 atoms, 33 k-points, 5 steps) on 16 vCPUs (AMD EPYC), summing to 6.8 min.", "HSE06 single point with band energies (4 atoms, 243 k-points, bands at 6 k-points): 8 s on 16 vCPUs (AMD EPYC).", "HSE06 single point with band energies, 2 runs (4 atoms, 243 k-points): 20 s (bands at 11 k-points) and 22 s (bands at 10 k-points) on 16 vCPUs (AMD EPYC).", "r²SCAN single point with band energies (4 atoms, 243 k-points, bands at 1 k-point): 6 s on 4 vCPUs (Intel Xeon).", "HSE06 single point, 4 runs (cell with vacuum): from 27 s (12 atoms, 36 k-points) to 2.2 min (40 atoms, 12 k-points) on 16 vCPUs (AMD EPYC), summing to 4.8 min.", "Together these used 7.7 vCPU-hours.", "These runs were for 4 cuts of its faces together."]}}